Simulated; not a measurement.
{"material": "amorphous SiO₂/largely crystalline HfO₂ with an oxide layer of 50% Ho and 50% Lu", "family": "dipole layers between amorphous silica and largely crystalline hafnia", "design": {"dopant": "Lu", "codopant": "Ho", "share": 50}, "added_cations_1e14_per_cm2": {"Ho": 3.63, "Lu": 3.63}, "method": "Learned potentials made this structure. NEP89 quenched the two films, and PET-MAD relaxed them, and then, with every mass set to 25 u, melted the middle of the stack at 5000 K, held it at 3200 K for 4.5 ps, cooled it to 1400 K in 9 ps and then to 100 K, and relaxed it. r²SCAN in our DFT code at 500 eV (PAW, Γ point, dipole correction) then relaxed it for up to 12 steps, towards 0.12 eV/Å. Atoms tagged 0 stayed where the potentials put them, and those tagged 2 moved as one body. The undoped stacks' and crystalline oxides' values were calculated beforehand in our DFT code, with the same PAW files. A threshold shift is the vacuum step of a blank, which is the same stack with a layer of HfO₂, less this stack's. The learned potential is poor for open 4f shells, so it melted Y in place of Ho, and only the DFT relaxation tells the two apart. There Ho is trivalent, with its 4f electrons held in the core, so their levels are left out of the gap.", "check_against_measurements": "This method missed its check: for six elements, differences between mean shifts were 0.32 V off, where 0.25 was allowed and predicting no change gives 0.44. That supports a large change's direction, and not its size. The other quantities are unchecked. No measured shift was compared for Ho. No measured shift was compared for Lu.", "limits": "There is no silicon channel, gate metal or fixed charge, and the layer was put at the interface by hand. The potentials have no explicit long-range electrostatics. PET-MAD's energies favour large dipoles more than r²SCAN's do, so it probably exaggerates differences between layers. The slab's free faces can set its gap. The melt's height is fixed by an assumed volume for each oxide, which the added thickness mostly repeats.", "note": "This is one small glass. Its step scatters from glass to glass by 0.6 to 1.2 V, depending on the layer, so only the mean of many is a prediction. A state's shares are as our DFT code divides it among the atoms, and another division would give other shares.", "caution": "Some of these results are doubtful; see the notes after them.", "zero_of_the_shifts": "The blank only adds HfO₂ to HfO₂, which should shift nothing, yet its vacuum step lies 0.26 ± 0.05 V from that of the stack with no layer, for an unknown cause. So the zero of these shifts is unsure by about that much, and those from the blank were mostly more negative than the measured ones. This layer's mean shift is negative from the blank and positive from the stack with no layer, so the calculation doesn't show which way it moves a threshold.", "threshold_shift_of_all_cells_V": {"mean": -0.219, "standard_error": 0.072, "cells": 128, "mean_from_the_stack_with_no_layer": 0.046}, "r2SCAN": {"vacuum_step_hafnia_less_silica_eV": -0.065, "slab_gap_eV": 4.209, "highest_filled_state_shares": {"O": 0.94, "Si": 0.0, "Hf": 0.05, "Lu": 0.01, "Ho": 0.0}, "lowest_empty_state_shares": {"O": 0.69, "Si": 0.24, "Hf": 0.02, "Lu": 0.03, "Ho": 0.02}, "threshold_shift_V": -1.519, "largest_force_left_eV_per_angstrom": 0.074, "dopants": {"Ho": {"effective_coordination_number": 5.04, "oxygen_bond_angstrom": 2.216, "share_of_its_oxygens_on_Si": 0.32, "share_of_its_oxygens_on_Hf": 0.63}, "Lu": {"effective_coordination_number": 5.16, "oxygen_bond_angstrom": 2.217, "share_of_its_oxygens_on_Si": 0.44, "share_of_its_oxygens_on_Hf": 0.5}}, "Si_O_Si_bridges": 42, "oxygens_on_one_Si": 11, "O_O_bonds": 0}, "structure_from_the_learned_potentials": {"cell_angstrom": [10.5, 10.5, 29.0], "elements": "O O Si O O O O Si O O O Si O O O Si O Si Si O O O O O O O Si O Si Si O O O Si O O Si O Si O Si O O O O Si O O Si O Si O O O O Si O O Si O O Si Si O O Si Si O Si Si O O O Hf O Hf O Hf Hf Hf Hf Hf O O O O O Hf O O O O O O O Hf O Hf O Hf O Hf O O Hf O Hf O Hf O O O Hf O O O O Hf O O O O O Hf O Hf Hf O O O Hf O Hf O O O O Hf O Hf O O O O Lu Lu O O O O O O O Ho O Ho Lu O O Lu Ho O Ho O", "tags": "01110110011110011111010011011001010100000110011000001100011110110000110111122212122222121112121122212221112212111122212212121121121111112222212111111111111111111111", "positions_angstrom": [[8.967, 6.445, 8.189], [10.224, 0.502, 13.213], [2.525, 2.85, 11.555], [5.157, 6.758, 9.7], [9.405, 0.626, 8.075], [5.962, 8.577, 11.307], [9.181, 4.911, 10.314], [9.169, 3.607, 6.32], [5.308, 5.463, 5.362], [4.78, 8.142, 13.889], [0.449, 8.737, 15.682], [7.556, 8.799, 11.317], [3.425, 7.824, 11.371], [7.286, 8.563, 7.953], [1.901, 3.538, 7.602], [0.641, 0.343, 11.888], [7.968, 10.02, 10.282], [2.05, 4.371, 8.989], [9.366, 10.267, 9.44], [2.596, 9.538, 9.587], [4.008, 9.13, 7.442], [3.625, 4.747, 9.165], [6.119, 5.39, 7.794], [0.86, 5.498, 8.863], [3.964, 10.446, 11.502], [9.229, 0.83, 15.428], [3.455, 10.267, 8.438], [7.965, 5.376, 12.716], [2.865, 9.301, 11.16], [6.698, 5.622, 6.242], [3.082, 10.198, 5.28], [10.351, 0.447, 10.498], [2.336, 0.606, 7.614], [9.459, 1.728, 14.054], [7.866, 4.524, 5.895], [8.011, 1.972, 13.309], [9.377, 0.523, 6.448], [7.292, 7.122, 5.887], [1.704, 3.716, 6.0], [3.676, 7.601, 5.146], [1.979, 0.696, 6.019], [1.483, 9.461, 11.991], [5.739, 0.755, 14.191], [3.804, 6.419, 7.326], [4.608, 0.813, 8.96], [4.547, 6.57, 13.806], [6.147, 1.277, 11.471], [8.884, 2.026, 5.996], [8.414, 7.812, 8.864], [9.402, 3.874, 7.906], [4.685, 5.792, 8.517], [0.396, 0.261, 5.871], [1.698, 3.653, 10.412], [2.661, 3.485, 13.044], [2.661, 4.949, 5.437], [9.754, 5.168, 8.81], [0.123, 4.007, 5.638], [8.214, 8.858, 12.747], [6.418, 1.692, 13.051], [5.109, 6.138, 12.306], [8.106, 7.437, 10.465], [7.172, 8.71, 6.319], [9.141, 5.647, 11.734], [3.962, 2.49, 10.917], [8.358, 9.813, 5.95], [4.127, 9.036, 5.825], [3.829, 6.07, 5.743], [2.122, 2.226, 5.443], [4.955, 7.308, 11.2], [4.738, 1.098, 10.644], [5.762, 9.239, 5.653], [9.74, 8.762, 8.956], [9.357, 4.406, 18.137], [7.347, 3.784, 18.073], [7.459, 5.865, 18.057], [3.826, 9.5, 22.319], [0.324, 5.619, 23.799], [2.073, 1.663, 23.422], [3.771, 8.424, 18.37], [7.321, 4.256, 22.329], [5.848, 6.153, 19.649], [2.074, 6.916, 23.427], [9.064, 5.666, 21.847], [7.326, 8.064, 23.854], [9.062, 0.415, 21.836], [0.324, 8.061, 23.849], [3.774, 9.693, 20.172], [0.323, 4.253, 22.324], [7.233, 10.258, 20.124], [7.084, 9.335, 16.073], [8.715, 1.982, 18.466], [5.576, 8.385, 22.038], [3.186, 0.462, 15.202], [2.073, 5.665, 21.843], [9.743, 7.277, 18.565], [0.282, 7.127, 16.824], [7.321, 2.811, 23.851], [7.323, 9.502, 22.319], [9.07, 3.139, 22.035], [8.965, 5.822, 19.705], [9.073, 8.386, 22.035], [0.322, 9.501, 22.32], [7.318, 0.369, 23.793], [0.366, 4.744, 20.174], [7.746, 7.966, 17.785], [0.288, 9.735, 20.19], [9.069, 1.665, 23.421], [5.572, 3.139, 22.037], [1.905, 0.45, 19.648], [5.575, 5.668, 21.845], [3.6, 1.671, 19.582], [5.304, 4.754, 18.121], [0.288, 3.13, 18.69], [5.977, 2.157, 18.493], [3.825, 0.366, 23.792], [2.075, 3.136, 22.032], [0.324, 2.809, 23.844], [9.149, 0.375, 19.719], [5.571, 0.416, 21.833], [3.824, 8.06, 23.849], [7.324, 4.469, 20.161], [2.074, 8.386, 22.035], [7.538, 7.241, 20.073], [5.575, 6.915, 23.432], [2.136, 9.662, 18.082], [4.027, 3.216, 18.36], [5.571, 1.662, 23.422], [3.784, 3.362, 16.309], [3.817, 4.36, 20.193], [0.315, 0.368, 23.792], [5.357, 0.484, 19.613], [0.289, 1.806, 20.154], [2.303, 5.629, 19.742], [8.814, 7.259, 16.114], [2.125, 4.143, 18.306], [8.736, 9.82, 18.004], [7.32, 5.619, 23.809], [9.072, 6.916, 23.431], [3.82, 2.808, 23.851], [3.824, 4.252, 22.326], [2.071, 0.413, 21.839], [5.015, 10.168, 17.826], [3.823, 5.618, 23.801], [3.905, 6.93, 19.82], [4.898, 9.494, 15.428], [7.574, 0.863, 16.876], [2.029, 6.833, 18.084], [5.381, 5.734, 14.96], [0.036, 5.991, 12.376], [10.273, 3.096, 14.147], [5.7, 3.118, 13.423], [1.275, 1.59, 17.833], [1.709, 1.512, 11.871], [8.886, 9.025, 14.772], [1.044, 5.596, 15.81], [3.326, 5.723, 16.316], [3.951, 2.304, 14.532], [3.791, 7.9, 16.446], [7.33, 3.103, 16.191], [1.125, 4.883, 13.817], [1.4, 0.099, 16.273], [5.769, 7.756, 18.322], [7.04, 4.475, 14.462], [3.028, 6.026, 14.114]]}, "structure_after_r2SCAN": {"cell_angstrom": [10.5, 10.5, 29.0], "elements": "O O Si O O O O Si O O O Si O O O Si O Si Si O O O O O O O Si O Si Si O O O Si O O Si O Si O Si O O O O Si O O Si O Si O O O O Si O O Si O O Si Si O O Si Si O Si Si O O O Hf O Hf O Hf Hf Hf Hf Hf O O O O O Hf O O O O O O O Hf O Hf O Hf O Hf O O Hf O Hf O Hf O O O Hf O O O O Hf O O O O O Hf O Hf Hf O O O Hf O Hf O O O O Hf O Hf O O O O Lu Lu O O O O O O O Ho O Ho Lu O O Lu Ho O Ho O", "tags": "01110110011110011111010011011001010100000110011000001100011110110000110111122212122222121112121122212221112212111122212212121121121111112222212111111111111111111111", "positions_angstrom": [[8.967, 6.445, 8.189], [10.106, 0.711, 13.182], [2.428, 2.936, 11.508], [5.184, 6.727, 9.704], [9.405, 0.626, 8.075], [5.914, 8.667, 11.124], [9.113, 4.997, 10.286], [9.169, 3.607, 6.32], [5.308, 5.463, 5.362], [4.488, 8.587, 13.606], [0.121, 9.26, 15.494], [7.483, 8.918, 11.259], [3.364, 7.864, 11.224], [7.286, 8.563, 7.953], [1.901, 3.538, 7.602], [0.597, 0.434, 11.92], [7.924, 10.053, 10.175], [2.037, 4.381, 8.97], [9.375, 10.281, 9.436], [2.544, 9.607, 9.583], [4.008, 9.13, 7.442], [3.606, 4.764, 9.166], [6.119, 5.39, 7.794], [0.86, 5.498, 8.863], [3.923, 10.5, 11.487], [8.937, 1.34, 15.238], [3.455, 10.267, 8.438], [7.874, 5.739, 12.581], [2.811, 9.368, 11.161], [6.698, 5.622, 6.242], [3.082, 10.198, 5.28], [10.326, 0.471, 10.511], [2.336, 0.606, 7.614], [9.333, 2.085, 13.831], [7.866, 4.524, 5.895], [7.957, 2.289, 12.981], [9.377, 0.523, 6.448], [7.292, 7.122, 5.887], [1.704, 3.716, 6.0], [3.676, 7.601, 5.146], [1.979, 0.696, 6.019], [1.447, 9.552, 12.023], [5.732, 1.264, 14.187], [3.804, 6.419, 7.326], [4.608, 0.813, 8.96], [4.273, 7.018, 13.713], [6.07, 1.413, 11.418], [8.884, 2.026, 5.996], [8.414, 7.812, 8.864], [9.402, 3.874, 7.906], [4.685, 5.792, 8.517], [0.396, 0.261, 5.871], [1.585, 3.613, 10.314], [2.554, 3.789, 12.868], [2.661, 4.949, 5.437], [9.754, 5.168, 8.81], [0.123, 4.007, 5.638], [8.113, 9.026, 12.672], [6.346, 2.08, 12.907], [5.078, 6.376, 12.38], [8.132, 7.462, 10.505], [7.172, 8.71, 6.319], [8.968, 6.057, 11.513], [3.851, 2.53, 10.868], [8.358, 9.813, 5.95], [4.127, 9.036, 5.825], [3.829, 6.07, 5.743], [2.122, 2.226, 5.443], [4.91, 7.396, 11.136], [4.669, 1.16, 10.625], [5.762, 9.239, 5.653], [9.736, 8.761, 8.982], [8.942, 4.99, 17.749], [6.922, 4.369, 17.728], [7.039, 6.439, 17.716], [3.384, 10.126, 21.967], [-0.118, 6.245, 23.447], [1.631, 2.29, 23.07], [3.357, 8.986, 18.059], [6.879, 4.882, 21.977], [5.419, 6.749, 19.323], [1.632, 7.542, 23.075], [8.622, 6.292, 21.495], [6.884, 8.69, 23.501], [8.62, 1.041, 21.484], [-0.118, 8.688, 23.497], [3.36, 10.288, 19.818], [-0.118, 4.879, 21.972], [6.8, 10.862, 19.787], [6.726, 9.798, 15.818], [8.246, 2.578, 18.113], [5.135, 9.012, 21.686], [2.972, 0.96, 14.915], [1.631, 6.291, 21.491], [9.369, 7.83, 18.274], [-0.113, 7.601, 16.527], [6.879, 3.437, 23.499], [6.881, 10.128, 21.967], [8.628, 3.766, 21.683], [8.55, 6.384, 19.365], [8.631, 9.012, 21.683], [-0.119, 10.127, 21.968], [6.876, 0.995, 23.441], [-0.066, 5.322, 19.811], [7.342, 8.526, 17.511], [-0.139, 10.354, 19.832], [8.627, 2.291, 23.069], [5.13, 3.765, 21.685], [1.472, 1.051, 19.296], [5.133, 6.294, 21.493], [3.166, 2.253, 19.268], [4.841, 5.376, 17.805], [-0.118, 3.719, 18.287], [5.53, 2.767, 18.176], [3.383, 0.992, 23.44], [1.633, 3.762, 21.68], [-0.118, 3.435, 23.492], [8.712, 0.988, 19.364], [5.129, 1.042, 21.481], [3.382, 8.686, 23.497], [6.884, 5.056, 19.81], [1.632, 9.012, 21.683], [7.135, 7.828, 19.712], [5.133, 7.541, 23.08], [1.781, 10.276, 17.736], [3.621, 3.796, 18.086], [5.13, 2.288, 23.07], [3.391, 3.9, 16.043], [3.366, 4.954, 19.864], [-0.126, 0.994, 23.44], [4.935, 1.071, 19.268], [-0.126, 2.428, 19.765], [1.861, 6.22, 19.415], [8.452, 7.776, 15.84], [1.717, 4.752, 17.945], [8.316, 10.397, 17.694], [6.878, 6.245, 23.457], [8.63, 7.542, 23.079], [3.378, 3.434, 23.499], [3.382, 4.878, 21.974], [1.629, 1.039, 21.487], [4.648, 10.759, 17.463], [3.382, 6.244, 23.449], [3.466, 7.515, 19.502], [4.591, 9.958, 15.191], [7.124, 1.422, 16.512], [1.623, 7.418, 17.76], [5.042, 6.27, 14.944], [-0.106, 6.392, 12.111], [10.256, 3.37, 13.881], [5.592, 3.508, 13.117], [0.849, 2.157, 17.436], [1.663, 1.602, 11.93], [8.598, 9.561, 14.649], [0.697, 6.091, 15.492], [2.932, 6.224, 16.124], [3.837, 2.782, 14.387], [3.402, 8.416, 16.138], [6.885, 3.682, 15.835], [0.932, 5.257, 13.558], [1.115, 0.647, 15.925], [5.35, 8.356, 18.024], [6.642, 5.086, 14.161], [2.767, 6.436, 13.886]]}, "notes_on_the_results": {"known_limit": "Where our DFT code holds a lanthanide's 4f shell in the core, it uses pslibrary's PAW files with an added f projector. That projector was set by agreement with VASP, so a repeat in VASP isn't wholly independent. "}, "run_times": ["melt and quench of 2 cells with the learned potential PET-MAD, 64 runs (164 atoms): 3,390 to 8,119 s each on 4 vCPUs (AMD EPYC).", "r²SCAN relaxation in our DFT code, 128 runs (164 atoms): 139 to 1,400 s each on 16 vCPUs (AMD EPYC, Intel Xeon).", "HSE06 single point in our DFT code, 4 runs (164 atoms): 642 to 1,086 s each on 16 vCPUs (AMD EPYC, Intel Xeon)."]}